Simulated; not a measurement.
{"formula": "Rb3Sr2UO6", "space_group": "C2/m", "property": "electric field gradients and quadrupole couplings", "method": {"name": "r²SCAN+U (U = 1 eV on uranium)", "program": "dft", "known_error": "In our tests on 74 crystals, none a known magnet or with a U, 83 quadrupole couplings lay typically 10% from the measured ones, but small ones can be far off, and in four salts with nearly degenerate d orbitals Fe's Mössbauer splittings were mostly 1.6 to 3 times too large."}, "notes": ["The gradients are for atoms at rest. Vzz is the tensor's principal value of largest size. A coupling is the size of eQVzz/h, for the isotope's tabulated quadrupole moment Q (Stone, IAEA, INDC(NDS)-0833, 2021). A site's number counts its element's sites in the structure's order.", "Spin–orbit coupling is left out, which can move the gradients at and beside U. In our tests it moved some heavy elements' by next to nothing, and Bi's in Bi₂Se₃ by over half.", "The gradients are those of the magnetic state, whose order, uneven filling of the orbitals or slight distortion can give a site a gradient or an asymmetry that the structure's symmetry forbids. Where it makes a site's atoms differ, the largest is given. An NQR line leaves out the hyperfine field of that order, which would split it.", "The remaining notes are on the crystal's structure and ground state.", "The ground state's moments on uranium are the spins alone, without the orbital moments that spin–orbit coupling brings. The real moments on uranium, and their order, may be quite different, or they may vanish.", "In our tests on UO₂, CeO₂ and CeF₃, the gap in r²SCAN+U was about 1 to 3 eV too narrow (against the measured gaps in Chen and Kaltsoyannis, J. Phys. Chem. C 126, 11426, 2022; Lukens et al., Chemical Science, 2023; and Itoh et al., Journal of Luminescence, 2009).", "With spin–orbit coupling a gap in r²SCAN+U is usually too narrow, so it needn't be nearer the real one than the gap without.", "r²SCAN+U can choose the wrong magnetic order, or give one to a crystal that really has none."], "caution": "The crystal's structure or ground state is in some doubt; see the notes after the results.", "structure": {"cell": {"a": 6.329, "b": 10.949, "c": 6.827, "beta": 107.98}, "sites": [["Rb", "2a", 0, 0, 0], ["Rb", "4g", 0, 0.3303, 0], ["Sr", "4h", 0, 0.1665, 0.5], ["U", "2d", 0, 0.5, 0.5], ["O", "4i", 0.2712, 0, 0.6842], ["O", "8j", 0.2065, 0.3546, 0.6827]], "relaxed_in": "r²SCAN+U (U = 1 eV on uranium)", "starting_structure": "a calculated one from the Alexandria database"}, "values": {"sites": {"Rb1": {"Vzz_1e21_V_per_m2": -12.5, "asymmetry": 0.1, "Vzz_axis": "at 34° to its shortest bond (to O)", "isotope": "87Rb", "quadrupole_coupling_size_MHz": 40.4, "highest_NQR_line_MHz": 20.2}, "Rb2": {"Vzz_1e21_V_per_m2": -10.1, "asymmetry": 0.14, "Vzz_axis": "at 32° to its shortest bond (to O)", "isotope": "87Rb", "quadrupole_coupling_size_MHz": 32.6, "highest_NQR_line_MHz": 16.4}, "Sr": {"Vzz_1e21_V_per_m2": 8.63, "asymmetry": 0.04, "isotope": "87Sr", "quadrupole_coupling_size_MHz": 63.6, "highest_NQR_line_MHz": 10.6}, "U": {"Vzz_1e21_V_per_m2": null}, "O1": {"Vzz_1e21_V_per_m2": 0.78, "asymmetry": 0.07, "isotope": "17O", "quadrupole_coupling_size_MHz": 0.482, "highest_NQR_line_MHz": 0.145}, "O2": {"Vzz_1e21_V_per_m2": 0.8, "asymmetry": 0.09, "isotope": "17O", "quadrupole_coupling_size_MHz": 0.492, "highest_NQR_line_MHz": 0.147}}}, "ground_state": {"method": "r²SCAN+U", "program": "dft", "energy_above_hull_meV_per_atom": 0, "magnetic_order": "ferromagnetic", "kind_of_order_is_decided_in_this_method": false}, "notes_on_the_results": {"notes": ["In 10²¹ V/m², Vzz comes out as +25.3 (asymmetry 0.03) at U. That isn't given as a value, since the f shell may be partly filled, and this calculation can't be relied on for which of its orbitals are filled.", "The remaining notes are on the crystal's structure and ground state.", "The magnetic order is undecided, since the lowest states are too close to rank with confidence.", "The gap depends on the order: in r²SCAN+U and on the same k-points, another state, with opposed spins and no net moment, has a gap that is 0.07 eV wider.", "The electrons with a U may settle in several states, and this is the lowest that a search found in this cell."]}, "run_times": {"this_property": ["r²SCAN+U single point with electric field gradients (12 atoms, 192 k-points, spin-polarised): 29 s on 16 vCPUs (Intel Xeon)."]}}